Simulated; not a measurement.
{"property": "adsorption energy", "adsorbate": "CO", "adsorbate_name": "carbon monoxide", "adsorbate_formula": "CO", "surface": "bare Ru(10-10)", "definition": "The energy of the slab with one adsorbate, less those of the relaxed clean slab and the free adsorbate, so that a negative one means binding. It has no zero-point, thermal or spin–orbit term.", "method": "Plane-wave PAW DFT in our DFT code, with a dipole correction and Gaussian smearing of 0.2 eV, extrapolated to none. r²SCAN+rVV10 relaxed the slabs at a cutoff of 570 eV with a Γ-centred 3×3 mesh. rev-vdW-DF2, vdW-DF2 and RPBE each relaxed the lowest structure and its references again, with no search of its own (so a looser form may be lower in it) and with the slab scaled to its own lattice, at 510 eV (570 for vdW-DF2). VASP 6.6.1 repeated the main single points at 600 eV, from two starts of the spins and with a free moment. Its slabs had real-space projectors, and each of their starts began with a rough run in RPBE. The free adsorbate is in a box, at Γ with 0.01 eV of smearing. Our DFT code's cutoffs are the middle of a smooth edge, and its single points have its search for lower electronic states. The slab's runs have no spin, though r²SCAN+rVV10 would lower the clean one's free energy at this smearing by 0.22 eV by making it magnetic, which is probably an artefact.", "slab": "The slab was cut from the bulk crystal, with 8 atomic layers. The lowest 4 are held at the bulk's places. Its cell has 64 Ru, and one adsorbate on one side, which is 1.09 per nm².", "search": "The learned potential PET-MAD with D3 and another learned potential proposed poses from 208 starts and 24 further moves. DFT took a few steps in 10 trials, and went on to relax 4. The search was for the whole molecule, and didn't look for its reactions, whose products may lie much lower. Starts were put in contact, so a barrier may lie between the gas and a structure here.", "known_errors": "Against 21 measured energies of atoms, CH₃, CO and NO on late transition metals, most at a higher coverage than ours, r²SCAN+rVV10 failed our check. It missed them by 0.55 eV on average (23% of their mean), always binding too strongly, and changes between like cases by 0.14 eV (38%). The other methods' errors in the energies were 20% in rev-vdW-DF2, 8% in vdW-DF2 and 8% in RPBE. For CO and NO alone r²SCAN+rVV10's error was 51%, and it put CO on another site on 4 of 5 metals where it is measured on top. Against the RPA on its own structures, on Cu, Ru, Mo and TiN, r²SCAN+rVV10 bound molecules more strongly by 0.42 eV on average (44%, in 38 cases), and atoms and radicals by 0.45 eV (12%, in 17). rev-vdW-DF2 did so by 21% and 13%. In 70 random cases, two searches that were at least as thorough as this one differed by over 0.05 eV in five (by up to 1.2 eV, or about 50%), and in a sixth only one of them found a minimum with the molecule whole. So a lower structure is missed in a few per cent or more. In 25 cases, 1.3 to 2 times the area moved the energy by 0.02 eV on average (1%), and 0.19 at most. On ten metallic faces two more held layers moved CO's and O's energies by 0.06 eV on average (2%), and by 0.13 at most.", "doubts": ["Some of these results are doubtful; see the notes after them."], "adsorption_energy_eV": {"r²SCAN+rVV10": -2.34, "rev-vdW-DF2": -2.14, "vdW-DF2": -1.69, "RPBE": -1.81, "r²SCAN+rVV10 in VASP": null}, "why_null": {"r²SCAN+rVV10 in VASP": "VASP's clean slab ended magnetic, and so in another state."}, "agreement": "The 4 functionals agree on the sign. They span 0.65 eV, or 28% of r²SCAN+rVV10's value.", "log10_of_the_desorption_rate_per_s": {"about": "Only an estimate, which takes the binding energy for the barrier. Its prefactor of 1e15 per second is assumed, and could be off by two or three powers of ten. Each 0.1 eV of error in the energy is about another, and r²SCAN+rVV10 mostly binds too strongly, so the true rate is probably higher, and may lie outside the range. A reaction may come first.", "150 °C": {"r²SCAN+rVV10": -13, "range_over_the_functionals": [-13, -5]}, "300 °C": {"r²SCAN+rVV10": -6, "range_over_the_functionals": [-6, 0]}}, "in_r²SCAN+rVV10": {"geometry": {"about": "A bond here is a distance within 0.4 Å of the sum of two covalent radii, or 0.3 Å with H.", "binding": "Its C is bonded to 1 Ru of the surface.", "bonds_to_the_surface": {"adsorbate C to surface Ru": {"ang": [1.87], "bond_index_ICOBI": [1.04]}}, "height_of_its_lowest_C_over_the_outermost_Ru_ang": 1.94, "its_most_changed_bonds_free_and_adsorbed_ang": {"C–O": [[1.126, 1.153]]}, "largest_move_in_the_slab_but_for_H_ang": {"Ru": 0.08}, "shortest_distance_to_its_periodic_images_ang": 10.07}, "parts_of_the_energy_eV": {"straining_the_slab": 0.07, "straining_the_adsorbate": 0.04, "joining_the_two_in_those_shapes": -2.45}, "rVV10's_term_within_the_whole_eV": -0.14, "bader_charges_e": {"net_on_the_adsorbate's_atoms": -0.26, "at_its_closest_bonds_before_and_after": {"adsorbate C": [1.21, 0.92], "surface Ru": [-0.06, 0.12]}}, "dipole_of_the_free_adsorbate_debye": 0.18, "work_function_clean_and_covered_eV": [4.83, 5.21], "d_band_centre_of_the_clean_site_from_the_fermi_level_eV": {"Ru": -1.62}, "vibrations": {"about": "Harmonic and unscaled. The slab is fixed. Modes against the surface are rough, and those under 100 cm⁻¹ aren't listed.", "free_per_cm": [2196], "adsorbed_per_cm": [1991, 442, 422, 415], "change_of_zero_point_energy_on_adsorption_eV": 0.07}, "other_relaxed_structures": [{"binding": "Its C is bonded to 3 Ru of the surface, in a hollow with no atom of the next layer beneath it.", "closest_bonds": ["adsorbate C to surface Ru, 2.08 Å", "adsorbate C to surface Ru, 2.08 Å"], "energy_from_the_same_zero_eV": -2.17}], "structure": {"about": "In Å, from the slab's nearest atom, with z along the outward normal.", "cell_ang": [[10.788, 0.0, 0.0], [-5.394, 8.504, 0.0], [0.0, 0.0, 25.0]], "adsorbate": ["C 0.01 0.00 1.87", "O 0.02 -0.01 3.02"], "nearest_atoms_of_the_slab": ["Ru 0.00 0.00 0.00", "Ru 2.70 0.00 -0.07", "Ru -2.70 0.00 -0.07", "Ru 1.35 -2.13 -0.75", "Ru 1.35 2.13 -0.75", "Ru -1.35 -2.13 -0.75", "Ru -1.35 2.13 -0.75", "Ru 1.37 0.00 -2.32", "Ru -1.37 0.00 -2.32", "Ru 0.00 -4.24 -0.08"]}}, "as_the_other_functionals_relaxed_it": {"rev-vdW-DF2": {"lattice_longer_by_percent": 0.5, "bond_from_its_C_to_Ru_ang": 1.88}, "vdW-DF2": {"lattice_longer_by_percent": 3.6, "bond_from_its_C_to_Ru_ang": 1.92}, "RPBE": {"lattice_longer_by_percent": 1.4, "bond_from_its_C_to_Ru_ang": 1.88}}, "orbital_levels_from_the_vacuum_eV": {"about": "An empty level within 1.2 eV of the vacuum is left out.", "r²SCAN+rVV10": {"free_adsorbate": {"highest_filled": -9.43, "lowest_empty": -1.61}}}, "notes_on_the_results": {"doubts": ["In VASP, the clean slab may be in another magnetic state, since its two starts of the spins ended at different energies."]}, "runs_below": "They are those on the slab with its adsorbate, and any that ran out of memory. The references' had like inputs, and are left out with their warnings. The first steps were stopped after six on purpose, which our DFT code can call a failure.", "run_times": ["relaxations with a learned potential, and not DFT (66 atoms): 19 s on one shared H100.", "search for poses with the learned potential PET-MAD-S 1.6.0 and D3 (66 atoms): 549 s on 16 vCPUs (AMD EPYC).", "r²SCAN+rVV10 first steps from several poses in our DFT code, 3 runs (66 atoms): 598 to 1,199 s each on 8 vCPUs (AMD EPYC).", "r²SCAN+rVV10 relaxation in our DFT code, 2 runs (66 atoms): 698 to 709 s each on 8 vCPUs (Intel Xeon).", "r²SCAN+rVV10 forces at displaced structures, for vibrations, in our DFT code (66 atoms): 2,952 s on 8 vCPUs (Intel Xeon).", "r²SCAN+rVV10 single point in our DFT code, 2 runs (66 atoms): 901 to 1,520 s each on 8 vCPUs (Intel Xeon).", "rev-vdW-DF2 relaxation in our DFT code (66 atoms): 134 s on 8 vCPUs (AMD EPYC).", "rev-vdW-DF2 single point in our DFT code (66 atoms): 107 s on 8 vCPUs (AMD EPYC).", "vdW-DF2 relaxation in our DFT code (66 atoms): 331 s on 8 vCPUs (AMD EPYC).", "vdW-DF2 single point in our DFT code (66 atoms): 96 s on 8 vCPUs (AMD EPYC).", "RPBE relaxation in our DFT code (66 atoms): 354 s on 8 vCPUs (Intel Xeon).", "RPBE single point in our DFT code (66 atoms): 151 s on 8 vCPUs (AMD EPYC)."]}